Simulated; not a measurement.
{"subject": "A step of wet etching: the Si–C bond of SiF₃–CH₃, attacked in water by H₃O⁺ (hydrolysis), with 4 further water molecules", "context": "The cluster is a free molecule that stands for one site of a low-k organosilicate, with no lattice to hold it. The etchant is met in acid baths. Clusters and etchants are crossed systematically, so this needn't be a workable etch, and one step's rate isn't a film's etch rate.", "cluster_smiles": "F[Si:1](F)(F)[CH3:2]", "etchant_smiles": "[OH3+:3]", "numbered_atoms": "1 is the centre, 2 leaves it, and 3 or an atom like it attacks. Protons on N, O, S and halogens are free to move, so the names are of the starting forms.", "total_charge": 1, "method": {"search": "A learned potential (OrbMol-v2), with a correction for the solvent that we fitted to DFT, searched at random for the complexes, intermediates and saddles, with protons passing directly or by way of the other molecules. It kept only paths on which the named etchant breaks the named bond, though a water may bind the centre too, and which leave the cluster's other bonds whole. So an attack by another of the molecules, on another bond or on a capping group may be faster. Most of that search ran on a quicker network that we taught to copy the potential, which then refined the lowest. All structures are closed shells, so no path by way of radicals, or of the solid's own electrons and holes, was searched.", "structures_and_vibrations": "B3LYP-D4 in PySCF, in a C-PCM continuum of water with SMD's radii (but at least 2 Å for metals), then converged the lowest candidates, followed each saddle downhill to both its ends by relaxations in short steps, and gave the vibrations, by differences of its forces. Its basis is def2-SVP on H to F, and def2-TZVP on heavier atoms without the main groups' f functions, with diffuse functions on N, chalcogens and halogens. Every structure, vibration and energy here is from DFT or beyond. ", "energies": "Final energies are single points by PySCF, in the def2-TZVPD basis with density fitting, in SMD's continuum of water at 25 °C, with SMD18's radii for Br and I and at least 2 Å for each metal. Elements past Kr have def2's scalar-relativistic core potentials, and there is no other relativity, no spin–orbit coupling and no counterpoise correction. The second continuum is C-PCM, with 1.2 times the van der Waals radii (1.32 Å for H, and at least 2.4 Å for metals) and no surface tensions. The values in a vacuum are on the same structures. There most ions with two or more negative charges don't bind their last electrons, which only the basis holds in. CCSD(T) is a composite estimate of its basis limit in a vacuum, with ωB97M-V's solvation energy added: Hartree–Fock in quadruple zeta, MP2's correlation extrapolated from triple and quadruple zeta (both by PySCF), and Psi4's DLPNO-CCSD(T) less its local MP2 in triple zeta, with its normal cut-offs, but for a tight one on pairs and looser ones on triples. The bases are jun-cc-pV(n+d)Z for H, B to F and Al to Cl, cc-pwCVnZ for the d block, and aug-cc-pwCVnZ less its highest diffuse shell for the heavier p block, with core potentials from Cu on. The d block's outer cores and the heavier p block's d shells are correlated, and other cores are frozen. On 14 small reactions of ours, the local approximation was 0.014 eV (0.6% of their mean size) from canonical CCSD(T) on average, and at most 0.04 eV (3%), and bound every complex a little too weakly.", "charges_and_bond_orders": "Charges, Wiberg's bond orders (both in intrinsic atomic orbitals) and frontier levels are ωB97M-V's in SMD. Atoms are numbered by their lines in that point's own structure, and angles are in degrees.", "free_energies": "A free energy adds to each method's energy the zero-point and thermal terms of a rigid rotor and harmonic oscillator, with Grimme's free-rotor entropy for soft modes, at 1 mol/L. Each state is the lowest arrangement that was found for it, with no symmetry number or entropy of conformers, so values are for one bond. Changes of conformer and of hydrogen bonds, the moves of protons away from an intermediate's centre or within the reactants' and products' complexes, and a metal's uptake of water are all taken to be fast.", "barriers_and_rates": "The barrier is the largest rise in free energy along the path, from the separate reactants, their complex, or any intermediate that is reached before that rise's top. B3LYP-D4, with estimated thermal terms, judges which minima off the path are so reached. But where such a minimum seemed deep enough to raise the barrier, and its way in lay within about 30 kJ/mol of that top, ωB97M-V at 25 °C settles it for all methods. Every method's barrier is along the path that is lowest by ωB97M-V, which needn't be its own lowest. Rates are Eyring's, with no tunnelling or recrossing. The continuum is that of pure water at 25 °C at every temperature, which is a rough stand-in for a hot or concentrated bath, and its own entropy is counted in the energy. Bringing molecules together costs a gas's entropy here, so a barrier from the separate reactants probably grows too fast with temperature, by roughly 15 kJ/mol in 100 K, and these rates give no reliable activation energy."}, "known_errors": "These calculations missed their check against measurements, in every method. On 31 measured rates of molecules in water, ωB97M-V's barriers are 13 kJ/mol (17%) off on average, which is over a hundredfold in rate. It orders 49 of 53 clearly different pairs of molecules' rates rightly, but its differences are about as far off as the measured ones are large. Against 19 etch rates of Si, Ge and their compounds, each taken as one site's barrier, it's 27 kJ/mol (30%) off, and orders only 16 of 21 clear pairs rightly, so it doesn't predict selectivities. Its 22 activation energies are 30 kJ/mol (51%) too low on average. No molecule tested an oxidation, fluoride's attack on Si, or any bond of Si or Ge but Si–O, and nothing tested HfO₂, ZrO₂, a low-k film or any III–V compound but AlN. H₃O⁺ has to stay beside the bond, and one of its own few waters attacks, so its barrier is probably higher than in a bath. Water's own path also runs in such a bath, so a barrier above water's doesn't mean that this etchant slows the step. In our own tests, three new searches in place of the one, with an earlier and less thorough way of following them up, moved 102 barriers by 4 kJ/mol (6%) on average, 13 of them by over 10, and by at most 26. Converging and vibrating the structures again in a triple-zeta basis on every atom moved 21 smaller cases' barriers by 1.2 kJ/mol (1.4%) on average, and by at most 4. The forces leave out the grid's response. Adding it, on a finer grid, moved 34 structures' free energies by 0.3 kJ/mol on average (0.4% of a typical barrier), and by at most 3.", "separate_reactants": {"about": "The zero of every level is the cluster alone at 1 mol/L, and the etchant together with its waters at 1 mol/L, each in the continuum.", "cluster": {"centre": "Si2", "centre's_charge": 2.04, "centre's_neighbours": [{"atoms": "Si2–C1", "group": "CH₃, which leaves", "length_ang": 1.815, "bond_order": 0.85, "charge": -0.97}, {"atoms": "Si2–F3", "group": "F", "length_ang": 1.599, "bond_order": 0.65, "charge": -0.57, "hydrogen_bonds_accepted": 0, "angle_from_the_leaving_atom": 113}, {"atoms": "Si2–F4", "group": "F", "length_ang": 1.599, "bond_order": 0.65, "charge": -0.57, "hydrogen_bonds_accepted": 0, "angle_from_the_leaving_atom": 113}, {"atoms": "Si2–F5", "group": "F", "length_ang": 1.599, "bond_order": 0.65, "charge": -0.57, "hydrogen_bonds_accepted": 0, "angle_from_the_leaving_atom": 113}], "highest_filled_eV": -12.514, "lowest_empty_eV": 0.85}, "etchant_with_its_waters": {"molecules": "H₃O⁺ + 4 H₂O", "highest_filled_eV": -11.973}}, "mechanism": "associative: the centre takes a new group, and the bond breaks afterwards", "lowest_path_found": [{"point": "the reactants' complex", "molecules": "SiCH₃F₃ + H₃O⁺ + 4 H₂O", "free_energy_at_25_C_kJ_per_mol": {"ωB97M-V": 30.8, "PBE0-D3(BJ)": 31.0, "r²SCAN-D4": 28.9, "LC-ωPBE-D3(BJ)": 31.7, "CCSD(T)": 32.5, "ωB97M-V in C-PCM": 36.9}, "energy_without_thermal_terms_by_ωB97M-V_kJ_per_mol": -18.1, "centre": "Si2", "centre's_charge": 2.02, "centre's_neighbours": [{"atoms": "Si2–C5", "group": "CH₃, which leaves", "length_ang": 1.815, "bond_order": 0.85, "charge": -0.96}, {"atoms": "Si2–F1", "group": "F", "length_ang": 1.602, "bond_order": 0.65, "charge": -0.58, "hydrogen_bonds_accepted": 0, "angle_from_the_leaving_atom": 112}, {"atoms": "Si2–F3", "group": "F", "length_ang": 1.597, "bond_order": 0.65, "charge": -0.57, "hydrogen_bonds_accepted": 0, "angle_from_the_leaving_atom": 114}, {"atoms": "Si2–F4", "group": "F", "length_ang": 1.599, "bond_order": 0.65, "charge": -0.57, "hydrogen_bonds_accepted": 0, "angle_from_the_leaving_atom": 114}]}, {"point": "saddle 1", "what": "Between the two ends of its descents, Si2–O8 forms and H20 moves from O8 to O10.", "unstable_mode_per_cm": "460i", "that_mode_mostly_changes": ["O8–H20", "O10–H20"], "free_energy_at_25_C_kJ_per_mol": {"ωB97M-V": 77.6, "PBE0-D3(BJ)": 74.5, "r²SCAN-D4": 67.1, "LC-ωPBE-D3(BJ)": 74.6, "CCSD(T)": 89.3, "ωB97M-V in C-PCM": 96.8}, "energy_without_thermal_terms_by_ωB97M-V_kJ_per_mol": 25.3, "centre": "Si2", "centre's_charge": 1.93, "centre's_neighbours": [{"atoms": "Si2–C5", "group": "CH₃, which leaves", "length_ang": 1.851, "bond_order": 0.81, "charge": -0.94}, {"atoms": "Si2–F1", "group": "F", "length_ang": 1.634, "bond_order": 0.61, "charge": -0.59, "hydrogen_bonds_accepted": 0, "angle_from_the_leaving_atom": 121}, {"atoms": "Si2–F3", "group": "F", "length_ang": 1.653, "bond_order": 0.57, "charge": -0.58, "hydrogen_bonds_accepted": 2, "angle_from_the_leaving_atom": 121}, {"atoms": "Si2–F4", "group": "F", "length_ang": 1.678, "bond_order": 0.55, "charge": -0.63, "hydrogen_bonds_accepted": 0, "angle_from_the_leaving_atom": 98}, {"atoms": "Si2–O8", "group": "OH", "length_ang": 1.933, "bond_order": 0.39, "charge": -0.74, "hydrogen_bonds_accepted": 2, "angle_from_the_leaving_atom": 91}], "other_changing_bonds": [{"atoms": "O8–H20", "length_ang": 1.263, "bond_order": 0.37}, {"atoms": "O10–H20", "length_ang": 1.163, "bond_order": 0.46}]}, {"point": "intermediate 1", "what": "an adduct", "molecules": "SiCH₄OF₃⁻ + 2 H₃O⁺ + 2 H₂O", "free_energy_at_25_C_kJ_per_mol": {"ωB97M-V": 68.0, "PBE0-D3(BJ)": 68.8, "r²SCAN-D4": 64.8, "LC-ωPBE-D3(BJ)": 68.0, "CCSD(T)": 79.5, "ωB97M-V in C-PCM": 95.7}, "energy_without_thermal_terms_by_ωB97M-V_kJ_per_mol": -1.0, "centre": "Si2", "centre's_charge": 1.92, "centre's_neighbours": [{"atoms": "Si2–C5", "group": "CH₃, which leaves", "length_ang": 1.86, "bond_order": 0.78, "charge": -0.94}, {"atoms": "Si2–F1", "group": "F", "length_ang": 1.643, "bond_order": 0.6, "charge": -0.6, "hydrogen_bonds_accepted": 0, "angle_from_the_leaving_atom": 120}, {"atoms": "Si2–F3", "group": "F", "length_ang": 1.71, "bond_order": 0.51, "charge": -0.66, "hydrogen_bonds_accepted": 0, "angle_from_the_leaving_atom": 96}, {"atoms": "Si2–F4", "group": "F", "length_ang": 1.784, "bond_order": 0.41, "charge": -0.6, "hydrogen_bonds_accepted": 1, "angle_from_the_leaving_atom": 91}, {"atoms": "Si2–O9", "group": "OH", "length_ang": 1.701, "bond_order": 0.65, "charge": -0.84, "hydrogen_bonds_accepted": 1, "angle_from_the_leaving_atom": 122}], "imaginary_modes_counted_as_real_per_cm": ["45i"]}, {"point": "saddle 2", "what": "Between the two ends of its descents, Si2–O9 forms, Si2–C5 breaks and H22 moves from O9 to C5.", "unstable_mode_per_cm": "1118i", "that_mode_mostly_changes": ["O9–H22", "C5–H22"], "free_energy_at_25_C_kJ_per_mol": {"ωB97M-V": 170.6, "PBE0-D3(BJ)": 164.9, "r²SCAN-D4": 151.5, "LC-ωPBE-D3(BJ)": 168.0, "CCSD(T)": 183.4, "ωB97M-V in C-PCM": 183.5}, "energy_without_thermal_terms_by_ωB97M-V_kJ_per_mol": 112.4, "centre": "Si2", "centre's_charge": 1.99, "centre's_neighbours": [{"atoms": "Si2–C5", "group": "CH₄, which leaves", "length_ang": 2.022, "bond_order": 0.46, "charge": -0.88}, {"atoms": "Si2–F1", "group": "F", "length_ang": 1.672, "bond_order": 0.54, "charge": -0.63, "hydrogen_bonds_accepted": 0, "angle_from_the_leaving_atom": 87}, {"atoms": "Si2–F3", "group": "F", "length_ang": 1.68, "bond_order": 0.52, "charge": -0.61, "hydrogen_bonds_accepted": 1, "angle_from_the_leaving_atom": 86}, {"atoms": "Si2–F4", "group": "F", "length_ang": 1.629, "bond_order": 0.62, "charge": -0.59, "hydrogen_bonds_accepted": 0, "angle_from_the_leaving_atom": 115}, {"atoms": "Si2–O7", "group": "OH", "length_ang": 1.669, "bond_order": 0.7, "charge": -0.84, "hydrogen_bonds_accepted": 1, "angle_from_the_leaving_atom": 129}, {"atoms": "Si2–O9", "group": "OH₂", "length_ang": 3.086, "bond_order": 0, "charge": -0.68, "hydrogen_bonds_accepted": 1, "angle_from_the_leaving_atom": 58}], "other_changing_bonds": [{"atoms": "C5–H22", "length_ang": 1.31, "bond_order": 0.48}, {"atoms": "O9–H22", "length_ang": 1.352, "bond_order": 0.29}]}, {"point": "the products' complex", "molecules": "SiHOF₃ + CH₄ + H₃O⁺ + 3 H₂O", "free_energy_at_25_C_kJ_per_mol": {"ωB97M-V": -38.6, "PBE0-D3(BJ)": -36.1, "r²SCAN-D4": -47.0, "LC-ωPBE-D3(BJ)": -35.3, "CCSD(T)": -39.4, "ωB97M-V in C-PCM": -31.4}, "energy_without_thermal_terms_by_ωB97M-V_kJ_per_mol": -83.7, "centre": "Si2", "centre's_charge": 2.14, "centre's_neighbours": [{"atoms": "Si2–C5", "group": "CH₄, which leaves", "length_ang": 3.756, "bond_order": 0, "charge": -0.67}, {"atoms": "Si2–F1", "group": "F", "length_ang": 1.587, "bond_order": 0.66, "charge": -0.57, "hydrogen_bonds_accepted": 0}, {"atoms": "Si2–F3", "group": "F", "length_ang": 1.588, "bond_order": 0.66, "charge": -0.57, "hydrogen_bonds_accepted": 0}, {"atoms": "Si2–F4", "group": "F", "length_ang": 1.587, "bond_order": 0.66, "charge": -0.57, "hydrogen_bonds_accepted": 0}, {"atoms": "Si2–O6", "group": "OH", "length_ang": 1.586, "bond_order": 0.84, "charge": -0.92, "hydrogen_bonds_accepted": 1}]}], "barrier": {"at_25_C_kJ_per_mol": {"ωB97M-V": 170.6, "PBE0-D3(BJ)": 164.9, "r²SCAN-D4": 151.5, "LC-ωPBE-D3(BJ)": 168.0, "CCSD(T)": 183.4, "ωB97M-V in C-PCM": 183.5}, "range_over_the_methods_kJ_per_mol": 32.0, "that_range_as_percent_of_ωB97M-V's_barrier": 19, "by_ωB97M-V_it_runs": "from the separate reactants to saddle 2", "its_parts_by_ωB97M-V_kJ_per_mol": {"energy_in_a_vacuum": 157.7, "the_continuum": -45.2, "zero_point_energy": 2.1, "thermal_enthalpy": -4.1, "minus_T_times_entropy": 60.1}, "the_same_rise_by_the_structures'_B3LYP-D4_kJ_per_mol": 175.5}, "rates": [{"celsius": 25, "barrier_by_ωB97M-V_kJ_per_mol": 170.6, "log10_of_the_rate_per_second_with_1_mol_per_L_of_etchant": {"ωB97M-V": -17.1, "PBE0-D3(BJ)": -16.1, "r²SCAN-D4": -13.7, "LC-ωPBE-D3(BJ)": -16.6, "CCSD(T)": -19.3, "ωB97M-V in C-PCM": -19.4}, "log10_of_the_dilute_rate_constant_from_the_separate_reactants_by_ωB97M-V_L_per_mol_s": -17.1}, {"celsius": 80, "barrier_by_ωB97M-V_kJ_per_mol": 181.8, "log10_of_the_rate_per_second_with_1_mol_per_L_of_etchant": {"ωB97M-V": -14.0, "PBE0-D3(BJ)": -13.2, "r²SCAN-D4": -11.2, "LC-ωPBE-D3(BJ)": -13.6, "CCSD(T)": -15.9, "ωB97M-V in C-PCM": -15.9}}, {"celsius": 160, "barrier_by_ωB97M-V_kJ_per_mol": 198.1, "log10_of_the_rate_per_second_with_1_mol_per_L_of_etchant": {"ωB97M-V": -10.9, "PBE0-D3(BJ)": -10.2, "r²SCAN-D4": -8.6, "LC-ωPBE-D3(BJ)": -10.6, "CCSD(T)": -12.5, "ωB97M-V in C-PCM": -12.5}}], "another_path": {"mechanism": "associative: the centre takes a new group, and the bond breaks afterwards", "points": ["the reactants' complex", {"point": "saddle 3", "what": "Between the two ends of its descents, Si2–O7 forms.", "unstable_mode_per_cm": "49i", "that_mode_mostly_changes": ["Si2–O7"], "free_energy_at_25_C_kJ_per_mol": {"ωB97M-V": 45.1, "PBE0-D3(BJ)": 49.8, "r²SCAN-D4": 46.5, "LC-ωPBE-D3(BJ)": 49.9, "CCSD(T)": 48.1, "ωB97M-V in C-PCM": 53.4}, "energy_without_thermal_terms_by_ωB97M-V_kJ_per_mol": -6.3, "note": "By ωB97M-V, with the thermal terms, it lies under a neighbouring minimum, and so is no barrier from that side.", "centre": "Si2", "centre's_charge": 2.0, "centre's_neighbours": [{"atoms": "Si2–C5", "group": "CH₃, which leaves", "length_ang": 1.822, "bond_order": 0.85, "charge": -0.95}, {"atoms": "Si2–F1", "group": "F", "length_ang": 1.604, "bond_order": 0.64, "charge": -0.56, "hydrogen_bonds_accepted": 1, "angle_from_the_leaving_atom": 116}, {"atoms": "Si2–F3", "group": "F", "length_ang": 1.612, "bond_order": 0.64, "charge": -0.58, "hydrogen_bonds_accepted": 0, "angle_from_the_leaving_atom": 109}, {"atoms": "Si2–F4", "group": "F", "length_ang": 1.599, "bond_order": 0.65, "charge": -0.57, "hydrogen_bonds_accepted": 0, "angle_from_the_leaving_atom": 118}, {"atoms": "Si2–O7", "group": "OH₂", "length_ang": 2.89, "bond_order": 0.07, "charge": -0.81, "hydrogen_bonds_accepted": 0, "angle_from_the_leaving_atom": 79}]}, {"point": "intermediate 2", "what": "an adduct", "molecules": "SiCH₅OF₃ + H₃O⁺ + 3 H₂O", "free_energy_at_25_C_kJ_per_mol": {"ωB97M-V": 45.2, "PBE0-D3(BJ)": 48.7, "r²SCAN-D4": 46.6, "LC-ωPBE-D3(BJ)": 45.9, "CCSD(T)": 51.7, "ωB97M-V in C-PCM": 60.5}, "energy_without_thermal_terms_by_ωB97M-V_kJ_per_mol": -13.8, "centre": "Si2", "centre's_charge": 1.95, "centre's_neighbours": [{"atoms": "Si2–C5", "group": "CH₃, which leaves", "length_ang": 1.85, "bond_order": 0.8, "charge": -0.94}, {"atoms": "Si2–F1", "group": "F", "length_ang": 1.63, "bond_order": 0.61, "charge": -0.59, "hydrogen_bonds_accepted": 0, "angle_from_the_leaving_atom": 120}, {"atoms": "Si2–F3", "group": "F", "length_ang": 1.629, "bond_order": 0.61, "charge": -0.59, "hydrogen_bonds_accepted": 0, "angle_from_the_leaving_atom": 120}, {"atoms": "Si2–F4", "group": "F", "length_ang": 1.671, "bond_order": 0.56, "charge": -0.63, "hydrogen_bonds_accepted": 0, "angle_from_the_leaving_atom": 99}, {"atoms": "Si2–O7", "group": "OH₂", "length_ang": 1.999, "bond_order": 0.34, "charge": -0.71, "hydrogen_bonds_accepted": 0, "angle_from_the_leaving_atom": 90}]}, {"point": "saddle 4", "what": "Between the two ends of its descents, Si2–C5 breaks, H16 moves from O9 to O6 and H18 moves from O7 to C5.", "unstable_mode_per_cm": "1138i", "that_mode_mostly_changes": ["O7–H18", "C5–H18"], "free_energy_at_25_C_kJ_per_mol": {"ωB97M-V": 174.9, "PBE0-D3(BJ)": 169.9, "r²SCAN-D4": 155.7, "LC-ωPBE-D3(BJ)": 172.0, "CCSD(T)": 189.4, "ωB97M-V in C-PCM": 187.2}, "energy_without_thermal_terms_by_ωB97M-V_kJ_per_mol": 117.5, "centre": "Si2", "centre's_charge": 2.0, "centre's_neighbours": [{"atoms": "Si2–C5", "group": "CH₄, which leaves", "length_ang": 2.03, "bond_order": 0.45, "charge": -0.88}, {"atoms": "Si2–F1", "group": "F", "length_ang": 1.668, "bond_order": 0.54, "charge": -0.63, "hydrogen_bonds_accepted": 0, "angle_from_the_leaving_atom": 86}, {"atoms": "Si2–F3", "group": "F", "length_ang": 1.63, "bond_order": 0.62, "charge": -0.59, "hydrogen_bonds_accepted": 0, "angle_from_the_leaving_atom": 116}, {"atoms": "Si2–F4", "group": "F", "length_ang": 1.673, "bond_order": 0.53, "charge": -0.63, "hydrogen_bonds_accepted": 0, "angle_from_the_leaving_atom": 86}, {"atoms": "Si2–O9", "group": "OH", "length_ang": 1.672, "bond_order": 0.69, "charge": -0.83, "hydrogen_bonds_accepted": 1, "angle_from_the_leaving_atom": 129}], "other_changing_bonds": [{"atoms": "C5–H18", "length_ang": 1.31, "bond_order": 0.48}, {"atoms": "O6–H16", "length_ang": 1.057, "bond_order": 0.59}, {"atoms": "O7–H18", "length_ang": 1.358, "bond_order": 0.29}, {"atoms": "O9–H16", "length_ang": 1.441, "bond_order": 0.23}]}, "the products' complex"], "barrier_at_25_C_kJ_per_mol": {"ωB97M-V": 174.9, "PBE0-D3(BJ)": 169.9, "r²SCAN-D4": 155.7, "LC-ωPBE-D3(BJ)": 172.0, "CCSD(T)": 189.4, "ωB97M-V in C-PCM": 187.2}}, "net_reaction": {"about": "That bond's reaction with the neutral reagent, between separate molecules in the continuum with no explicit water, each at 1 mol/L but for water, which is pure. Against eight measured equilibria, ωB97M-V's net reactions are 28 kJ/mol (109%) too favourable for the four in which HF replaces a borate's OH, and 6 (47%) off on average for the rest.", "smiles": "C[Si](F)(F)F + O >> C + O[Si](F)(F)F", "free_energy_at_25_C_kJ_per_mol": {"ωB97M-V": -81.3, "PBE0-D3(BJ)": -76.2, "r²SCAN-D4": -86.6, "LC-ωPBE-D3(BJ)": -76.2, "CCSD(T)": -84.9, "ωB97M-V in C-PCM": -90.8}, "energy_without_thermal_terms_by_ωB97M-V_kJ_per_mol": -70.7}, "other_saddles_or_held_points": {"about": "These are the structures' own B3LYP-D4 energies, with no thermal terms, above the reactants' complex. None is on the paths above.", "list": [{"between": ["the reactants' complex", "the products' complex"], "is_a_saddle": true, "energy_kJ_per_mol": 166.3, "changing_bonds_ang": ["Si–C 2.05", "C–H 1.32", "O–H 1.06", "O–H 1.43", "O–H 1.33"]}]}, "starts_in_the_search": 9072, "series": ["Si–CH₃, with OH or F on the centre, in which what changes is the number of F groups on the centre", "SiF₃ bound to an organic group, in which what changes is the group that leaves", "SiF₃ bound to a bridging C, in which what changes is the group that leaves", "SiF₃–CH₃ with each etchant"], "structures_ang": {"the separate cluster": ["C -0.373 -0.771 -0.523", "Si 0.302 0.623 0.422", "F 0.434 0.323 1.987", "F 1.766 1.061 -0.048", "F -0.587 1.948 0.321", "H 0.281 -1.651 -0.417", "H -0.444 -0.506 -1.590", "H -1.378 -1.027 -0.152"], "the reactants' complex": ["F 3.274 -1.738 -0.562", "Si 2.174 -0.574 -0.595", "F 0.984 -1.115 0.322", "F 2.842 0.631 0.215", "C 1.683 -0.151 -2.291", "O 0.342 1.123 2.679", "O -1.576 -1.777 -1.798", "O -1.665 -0.741 2.273", "O -2.046 0.126 -0.103", "O -0.120 1.797 0.043", "H 2.548 0.256 -2.838", "H 0.877 0.596 -2.285", "H 1.334 -1.057 -2.812", "H 0.207 1.787 3.374", "H 1.225 0.755 2.850", "H -1.293 0.828 -0.138", "H -0.365 2.729 -0.072", "H -2.382 -2.046 -2.268", "H -2.403 -0.612 2.890", "H -0.963 -0.106 2.557", "H -1.977 -0.278 0.841", "H -1.849 -0.607 -0.783", "H 0.102 1.692 0.999", "H -0.953 -1.519 -2.497"], "saddle 1": ["F -0.216 2.261 1.462", "Si 0.483 1.581 0.151", "F 1.237 0.126 0.374", "F 1.927 2.380 0.455", "C 0.170 2.227 -1.555", "O 0.928 -1.393 2.798", "O 1.270 -2.072 -1.500", "O -1.106 0.482 0.073", "O -1.458 -1.002 2.129", "O -1.168 -1.204 -1.669", "H -0.856 2.618 -1.639", "H 0.258 1.399 -2.278", "H 0.879 3.017 -1.838", "H -0.480 -1.202 2.463", "H 1.168 -0.946 3.626", "H 1.400 -0.909 2.095", "H 1.814 -1.985 -2.300", "H 1.612 -1.398 -0.886", "H -1.913 1.017 -0.008", "H -1.155 -0.371 -0.858", "H -1.866 -1.843 1.854", "H -1.361 -0.404 1.289", "H -1.344 -0.797 -2.535", "H -0.224 -1.583 -1.702"], "intermediate 1": ["F -1.856 -2.753 1.546", "Si -0.477 -2.114 0.921", "F 0.438 -3.300 1.745", "F -1.506 -0.808 0.275", "C 0.066 -2.585 -0.795", "O -1.031 2.912 0.526", "O -1.095 1.070 -1.341", "O 1.078 1.367 1.027", "O 0.299 -0.894 1.817", "O 1.516 0.976 -1.566", "H 0.734 -3.457 -0.807", "H -0.811 -2.801 -1.427", "H 0.592 -1.736 -1.260", "H 1.983 1.654 -2.084", "H -0.866 3.845 0.309", "H -1.777 2.911 1.150", "H -1.179 1.867 -0.725", "H -1.270 0.267 -0.742", "H 1.385 1.229 0.080", "H 0.300 1.999 0.966", "H 0.968 -1.236 2.433", "H 0.721 0.442 1.361", "H -0.113 1.023 -1.580", "H 1.900 0.123 -1.831"], "saddle 2": ["F -0.740 3.016 -0.210", "Si 0.388 1.794 -0.384", "F 1.524 0.557 -0.348", "F 1.445 2.797 -1.112", "C 0.505 1.757 1.634", "O -0.464 -1.675 -1.649", "O -0.587 0.896 -1.399", "O -1.099 -2.365 0.791", "O -1.626 0.239 1.363", "O 2.079 -1.801 -1.753", "H 1.285 2.491 1.334", "H -0.135 2.355 2.298", "H 1.063 0.974 2.162", "H -0.719 -2.025 -0.735", "H -0.566 -0.663 -1.593", "H 0.552 -1.825 -1.756", "H -0.367 -2.766 1.290", "H -1.448 1.287 -1.617", "H -1.852 -2.971 0.899", "H -1.425 -0.725 1.220", "H -1.978 0.313 2.266", "H -0.515 1.006 1.296", "H 2.465 -1.747 -2.642", "H 2.214 -0.920 -1.354"], "the products' complex": ["F -1.853 0.356 2.874", "Si -0.840 1.394 2.229", "F -0.528 2.476 3.349", "F -1.624 2.174 1.090", "C -1.913 -0.944 -0.508", "O 0.484 0.722 1.672", "O 1.475 0.996 -0.787", "O 1.842 -1.556 -1.106", "O 1.059 -1.703 1.564", "O -0.416 1.944 -2.192", "H -0.846 -0.690 -0.566", "H -2.175 -1.195 0.530", "H -2.514 -0.084 -0.840", "H 1.135 1.014 0.154", "H 2.737 -1.825 -1.371", "H 1.395 -1.791 0.642", "H 1.628 0.014 -1.001", "H 0.714 1.358 -1.391", "H 1.799 -1.950 2.142", "H 1.241 -1.996 -1.730", "H -2.120 -1.808 -1.155", "H 0.714 -0.305 1.697", "H -0.204 2.040 -3.135", "H -1.192 1.360 -2.161"], "saddle 3": ["F 1.071 1.044 0.201", "Si 0.077 2.081 0.912", "F 0.724 3.501 0.509", "F -1.291 2.093 0.084", "C -0.037 1.962 2.726", "O -2.109 -0.831 -1.478", "O -1.198 -0.493 1.230", "O 1.824 0.156 -2.493", "O 0.302 -1.768 -1.759", "O 1.002 -2.273 0.695", "H 0.711 2.628 3.184", "H -1.038 2.279 3.058", "H 0.135 0.933 3.067", "H -2.285 -0.022 -1.985", "H -2.824 -1.445 -1.713", "H 0.900 -0.998 -2.091", "H -1.623 -0.582 0.356", "H -0.452 -1.121 1.188", "H 1.760 0.801 -1.768", "H 1.513 0.627 -3.283", "H 0.603 -1.999 -0.816", "H -0.649 -1.414 -1.693", "H 0.995 -3.210 0.950", "H 1.890 -1.949 0.919"], "intermediate 2": ["F -3.027 -0.541 -1.360", "Si -2.118 -1.386 -0.302", "F -1.638 -2.879 -0.742", "F -3.466 -1.975 0.491", "C -1.288 -0.521 1.107", "O 1.326 1.659 2.343", "O -0.643 -0.829 -1.530", "O 1.866 -1.376 -0.609", "O -0.221 1.861 -1.570", "O 1.849 1.198 -0.111", "H -0.270 -0.916 1.249", "H -1.849 -0.636 2.045", "H -1.190 0.552 0.881", "H 1.645 1.364 0.887", "H 0.695 1.007 2.693", "H -0.027 2.317 -2.406", "H -0.561 0.153 -1.639", "H 0.258 -1.135 -1.254", "H 2.557 -1.682 -1.218", "H 1.922 -1.956 0.169", "H -0.900 2.397 -1.127", "H 2.104 1.597 2.921", "H 1.914 0.200 -0.263", "H 1.063 1.526 -0.657"], "saddle 4": ["F -2.015 -0.276 1.061", "Si -0.737 0.657 1.587", "F -1.395 0.814 3.070", "F 0.483 1.741 1.960", "C -1.337 2.014 0.200", "O -0.107 -2.606 -0.050", "O 0.565 0.897 -1.230", "O -0.413 -1.447 -2.323", "O 0.323 -0.622 1.402", "O 2.701 0.151 0.360", "H -2.102 1.761 -0.543", "H -1.914 2.283 1.113", "H -0.808 2.950 -0.024", "H -0.274 -2.219 -0.984", "H -0.906 -3.089 0.227", "H 0.039 -1.786 0.600", "H 1.410 0.653 -0.777", "H -0.363 1.316 -0.331", "H 0.091 -1.830 -3.060", "H -1.329 -1.375 -2.640", "H 1.275 -0.390 1.272", "H 0.236 0.074 -1.668", "H 3.322 -0.527 0.047", "H 3.254 0.857 0.731"]}, "run_times": ["search by a learned potential (OrbMol-v2) plus a model of solvation (24 atoms): 619 s on 32 vCPUs (AMD EPYC).", "convergence of saddles, with the descents to their ends, by B3LYP-D4 in C-PCM water, in PySCF, 5 runs (24 atoms): 385 to 562 s each on 8 vCPUs (AMD EPYC).", "relaxation of the lowest candidates by B3LYP-D4 in C-PCM water, in PySCF, 5 runs (24 atoms): 35 to 572 s each on 8 vCPUs (AMD EPYC, Intel Xeon).", "vibrations by B3LYP-D4 in C-PCM water, in PySCF, 8 runs (24 atoms): 332 to 643 s each on 16 vCPUs (AMD EPYC, Intel Xeon).", "def2-TZVPD single points in PySCF, in four functionals in SMD water, and in ωB97M-V also in C-PCM and a vacuum, 14 runs (3 to 24 atoms): 18 to 1,162 s each on 4 vCPUs (AMD EPYC, Intel Xeon).", "search by a learned potential (OrbMol-v2) plus a model of solvation, 4 runs (3 to 8 atoms): 10 to 93 s each on 4 vCPUs (AMD EPYC).", "relaxation of the lowest candidates by B3LYP-D4 in C-PCM water, in PySCF, 5 runs (3 to 16 atoms): 16 to 140 s each on 4 vCPUs (AMD EPYC).", "vibrations by B3LYP-D4 in C-PCM water, in PySCF, 5 runs (3 to 16 atoms): 7 to 362 s each on 4 vCPUs (AMD EPYC).", "search by a learned potential (OrbMol-v2) plus a model of solvation (16 atoms): 562 s on 16 vCPUs (AMD EPYC)."]}